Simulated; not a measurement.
{"formula": "FeScF5", "space_group": "P2_1/c", "property": "magnetic ground state among collinear orders", "method": {"name": "r²SCAN+U (U = 2.5 eV on Fe)", "program": "dft", "known_error": "On oxides and halides with a U in our tests, it told rightly whether a magnet has a net moment or is an antiferromagnet in 158 of 184, missed measured ordered moments by 0.3 μB on average, and gave an order to 10 of 11 that really have none. Its competing phases and elements may have used any of our builds. Put on one zero, their energies agreed within 0.13 meV per atom in nine of ten, but about one magnetic run in fifty ended in another state."}, "notes": ["The moments are spins alone, and a site's is that within a sphere whose radius is about 0.4 of its atom's shortest bond.", "A label such as F2 counts that element's sites, in the structure's order.", "In our tests on five chlorides and bromides, the gap in r²SCAN with a U was up to 1.5 eV too narrow. We have tested no fluoride, whose gap may be several eV too narrow."], "caution": "Some of these results are doubtful; see the notes after them.", "values": {"magnetic_order": "antiferromagnetic", "kind_of_order_is_decided_in_this_method": false, "net_moment_μB_per_formula_unit": 0.0, "site_moments_μB": {"Fe": [3.39, -3.39], "F2": [0.04, -0.04], "F3": [0.04, -0.04], "F4": [0.04, -0.04]}, "list_of_orders": [{"order": "spins opposed in none of the Fe–Fe pairs at 3.38 Å, all at 4.47 Å, half at 5.04 Å and none at 5.32 Å", "energy_meV_per_magnetic_atom": -0.2}, {"order": "spins opposed in none of the Fe–Fe pairs at 3.38 Å, all at 4.47 Å, half at 5.04 Å and all at 5.32 Å", "energy_meV_per_magnetic_atom": -0.2}, {"order": "the ground state's order (spins opposed in none of the Fe–Fe pairs at 3.38 Å, none at 4.47 Å, all at 5.04 Å and none at 5.32 Å)", "energy_meV_per_magnetic_atom": -0.2}, {"order": "spins opposed in none of the Fe–Fe pairs at 3.38 Å, none at 4.47 Å, none at 5.04 Å and all at 5.32 Å", "energy_meV_per_magnetic_atom": -0.2}, {"order": "parallel spins", "energy_meV_per_magnetic_atom": 0}, {"order": "spins opposed in all of the Fe–Fe pairs at 3.38 Å, all at 4.47 Å, all at 5.04 Å and all at 5.32 Å", "energy_meV_per_magnetic_atom": 0.3}]}, "structure": {"cell": {"a": 5.384, "b": 10.018, "c": 7.849, "beta": 108.1}, "sites": [["Fe", "4e", 0.0072, 0.0018, 0.2865], ["Sc", "4e", 0.4154, 0.2411, 0.1258], ["F", "4e", 0.1313, 0.1098, 0.1065], ["F", "4e", 0.153, 0.1069, 0.5296], ["F", "4e", 0.2843, 0.6303, 0.8361], ["F", "4e", 0.3268, 0.5951, 0.2847], ["F", "4e", 0.3841, 0.2059, 0.8675]], "relaxed_in": "r²SCAN+U (U = 2.5 eV on Fe)", "starting_structure": "a calculated one from the Alexandria database"}, "ground_state": {"method": "r²SCAN+U", "program": "dft", "energy_above_hull_meV_per_atom": 54}, "notes_on_the_results": {"notes": ["By their coarse meshes of k-points, the list's energies can be several meV off.", "The lowest orders that were compared lie within 1 meV per magnetic atom of each other, so in this method the crystal would order only below about 10 K, if at all, unless other pairs of spins couple more strongly.", "The magnetic order is undecided, since the lowest states are too close to rank with confidence. One of them has a net moment of 4.0 μB per formula unit, and the values are for another. Spins are parallel out to 4.47 Å, and opposed in all of the Fe–Fe pairs at 5.04 Å and in none at 5.32 Å. The spins form alternating (010) layers, 5.0 Å apart.", "This is the lowest state found from 15 collinear starts. The list's distances and energies, per Fe, are from rougher runs with fewer k-points, on the structure relaxed from parallel spins. With the full k-points, and relaxed only where that promised a gain, this state lies 0.2 meV per Fe below parallel spins. Relaxing this order promised next to no gain, so its structure is the one to which the parallel start relaxed. The order that is lowest in the list has no final run to set against this one, so the pattern of the opposed spins is in doubt. In the rougher runs, an opposed order at +0.4 meV per Fe has a gap in r²SCAN+U that is 0.09 eV wider than parallel spins'. The list leaves out further states, from 0.0 up.", "The electrons with a U may settle in several states, and this is the lowest that a search found in this cell."]}}